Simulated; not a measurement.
{"formula": "Ag2Ru2O7", "space_group": "C2/m", "property": "phonon spectrum", "method": {"name": "harmonic phonons by finite displacements in r²SCAN", "program": "The DFT code for the forces and phonopy 4.13 for the interpolation, with our own scripts for the force constants and sums", "known_error": "In our tests of r²SCAN on magnetic insulators, mostly with a U, the highest optical frequency at Γ, without any longitudinal shift, was typically 1% from the measured one and at worst 35% (17 crystals), and the entropy, which lacks the spins' part, up to 22% too low (4)."}, "notes": ["The force constants are from frozen waves at 6 distinct wavevectors, on a superlattice that is at least 11 Å across.", "The sums over the modes are given whether or not the crystal survives to each temperature, and leave out anharmonicity, thermal expansion and the spins' part.", "An instability between the calculated wavevectors could be missed, as could a weak one to a uniform strain.", "The Debye temperature is that of a Debye spectrum with the same mean frequency, and can lie far from the usual one, which rests on the sound waves.", "The dispersion's lines are in the reciprocal axes of the conventional cell, and run from Γ up to the wave that doubles the primitive cell. A point with * is interpolated, which is least sure for the lowest branches, and can make a real mode imaginary. Without the LO–TO splitting, its longitudinal modes may be too low at ζ = 0, and any interpolated point is less sure.", "Wavevectors q are in the reciprocal axes of the conventional cell. After ≡ comes the shortest equivalent one.", "The remaining notes are on the crystal's structure and ground state.", "r²SCAN can choose the wrong magnetic order, or give one to a crystal that really has none."], "caution": "Some of these results are doubtful; see the notes after them.", "structure": {"cell": {"a": 6.342, "b": 9.671, "c": 5.59, "beta": 99.81}, "sites": [["Ag", "4g", 0, 0.3124, 0], ["Ru", "4i", 0.2581, 0, 0.3872], ["O", "2c", 0, 0, 0.5], ["O", "4i", 0.4268, 0, 0.6894], ["O", "8j", 0.2261, 0.1532, 0.2147]], "relaxed_in": "r²SCAN", "starting_structure": "a calculated one from the Alexandria database"}, "values": {"has_imaginary_modes": false, "highest_frequency_cm-1": 839, "optical_frequencies_at_gamma_cm-1": [60, 83, 88, 91, 99, 110, 141, 147, 170, 173, 193, 211, 226, 249, 258, 306, 314, 346, 346, 352, 352, 436, 469, 638, 671, 748, 772, 784, 791, 811], "frequencies_at_zone_boundary_cm-1": {"q = (1, 0, 0) ≡ (0, 1, 0)": [25, 48, 65, 69, 80, 88, 95, 101, 105, 132, 153, 157, 165, 198, 213, 218, 261, 262, 306, 326, 336, 338, 353, 356, 440, 470, 636, 675, 768, 771, 781, 795, 808], "q = (1, 0, 1/2) ≡ (0, 1, 1/2)": [30, 39, 45, 77, 79, 86, 87, 89, 106, 134, 151, 186, 189, 191, 213, 217, 260, 263, 302, 318, 320, 351, 353, 359, 438, 472, 647, 664, 768, 768, 788, 798, 809], "q = (1/2, 1/2, 1/2)": [32, 44, 44, 80, 82, 86, 89, 97, 97, 120, 153, 154, 200, 209, 224, 244, 257, 282, 287, 325, 341, 346, 351, 363, 431, 465, 659, 682, 755, 778, 785, 792, 798], "q = (1/2, 1/2, 0)": [34, 34, 64, 79, 82, 84, 89, 93, 100, 132, 146, 158, 197, 210, 233, 236, 261, 267, 282, 319, 338, 351, 361, 366, 432, 462, 667, 672, 754, 768, 785, 798, 799], "q = (0, 0, 1/2)": [36, 48, 55, 71, 74, 84, 100, 101, 102, 111, 129, 171, 186, 187, 210, 223, 256, 265, 304, 320, 335, 339, 357, 359, 437, 473, 648, 664, 767, 770, 777, 786, 839]}, "dispersion_cm-1": {"(ζ, 0, 0)": {"ζ = 0": [0, 0, 0, 60, 83, 88, 91, 99, 110, 141, 147, 170, 173, 193, 211, 226, 249, 258, 306, 314, 346, 347, 352, 352, 436, 469, 638, 671, 748, 772, 784, 791, 811], "ζ = 1/2*": [34, 46, 57, 78, 78, 81, 90, 94, 101, 135, 140, 161, 197, 209, 233, 236, 262, 268, 282, 318, 339, 352, 360, 366, 432, 462, 666, 673, 759, 760, 791, 793, 801], "ζ = 1": [25, 48, 65, 69, 80, 88, 95, 101, 105, 132, 153, 157, 165, 198, 213, 218, 261, 262, 306, 326, 336, 338, 353, 356, 440, 470, 636, 675, 768, 771, 781, 795, 808]}, "(0, ζ, 0)": {"ζ = 0": [0, 0, 0, 60, 83, 88, 91, 99, 110, 141, 147, 170, 173, 193, 211, 226, 249, 258, 306, 314, 346, 347, 352, 352, 436, 469, 638, 671, 748, 772, 784, 791, 811], "ζ = 1/2*": [17, 25, 52, 69, 87, 87, 90, 97, 106, 144, 151, 156, 170, 204, 211, 214, 256, 260, 304, 321, 340, 340, 354, 356, 438, 470, 637, 673, 758, 772, 782, 793, 810], "ζ = 1": [25, 48, 65, 69, 80, 88, 95, 101, 105, 132, 153, 157, 165, 198, 213, 218, 261, 262, 306, 326, 336, 338, 353, 356, 440, 470, 636, 675, 768, 771, 781, 795, 808]}, "(0, 0, ζ)": {"ζ = 0": [0, 0, 0, 60, 83, 88, 91, 99, 110, 141, 147, 170, 173, 193, 211, 226, 249, 258, 306, 314, 346, 347, 352, 352, 436, 469, 638, 671, 748, 772, 784, 791, 811], "ζ = 1/4*": [21, 29, 56, 56, 80, 86, 91, 101, 102, 135, 136, 166, 173, 208, 211, 217, 249, 266, 303, 317, 340, 342, 356, 357, 437, 471, 642, 668, 754, 774, 780, 787, 827], "ζ = 1/2": [36, 48, 55, 71, 74, 84, 100, 101, 102, 111, 129, 171, 186, 187, 210, 223, 256, 265, 304, 320, 335, 339, 357, 359, 437, 473, 648, 664, 767, 770, 777, 786, 839]}}, "density_of_states": {"bin_width_cm-1": 50, "percent_of_modes": [6, 18, 10, 6, 8, 9, 10, 6, 3, 3, 0, 0, 1, 5, 0, 12, 3]}, "mean_frequency_cm-1": 322, "mean_frequency_by_element_cm-1": {"Ag": 98, "Ru": 262, "O": 403}, "debye_temperature_of_the_mean_frequency_K": 617, "widest_gap_cm-1": 163, "branch_groups": [{"branches": 24, "range_cm-1": [0, 375], "kinetic_energy_percent": {"O": 54, "Ag": 25, "Ru": 21}}, {"branches": 1, "range_cm-1": [428, 441], "kinetic_energy_percent": {"O": 80, "Ru": 19}}, {"branches": 1, "range_cm-1": [462, 473], "kinetic_energy_percent": {"O": 98}}, {"branches": 2, "range_cm-1": [636, 683], "kinetic_energy_percent": {"O": 89, "Ru": 11}}, {"branches": 5, "range_cm-1": [748, 839], "kinetic_energy_percent": {"O": 88, "Ru": 12}}], "zero_point_energy_meV_per_atom": 59.8, "vibrational_free_energy_meV_per_atom": {"50 K": 59, "100 K": 56, "200 K": 41, "298 K": 18, "600 K": -90, "1000 K": -288}, "vibrational_entropy_J_per_K_mol_atoms": {"50 K": 3.8, "100 K": 9.4, "200 K": 18.9, "298 K": 26.1, "600 K": 41.3, "1000 K": 53.4}, "isochoric_heat_capacity_J_per_K_mol_atoms": {"50 K": 5.7, "100 K": 10.7, "200 K": 16.6, "298 K": 19.7, "600 K": 23.2, "1000 K": 24.3}, "isochoric_specific_heat_at_298_K_J_per_g_K": 0.408, "mean_on_site_force_constant_N_per_m": {"Ag": 77, "Ru": 701, "O": 210}, "rms_displacement_along_one_axis_at_298_K_Å": {"Ag": 0.134, "Ru": 0.117, "O": 0.157}, "rms_displacement_along_one_axis_at_0_K_Å": {"Ag": 0.046, "Ru": 0.039, "O": 0.07}, "rms_displacement_by_axis_at_298_K_Å": {"Ag": {"a": 0.127, "b": 0.134, "c": 0.139}, "Ru": {"a": 0.087, "b": 0.136, "c": 0.123}, "O": {"a": 0.123, "b": 0.179, "c": 0.161}}}, "ground_state": {"method": "r²SCAN", "program": "dft", "energy_above_hull_meV_per_atom": 40, "magnetic_order": "antiferromagnetic"}, "notes_on_the_results": {"notes": ["No Born charges could be had, so the LO–TO splitting is left out near Γ, and the top of each band of modes may be too low. So may the highest frequency, and any gap between the bands may be too wide or not be real.", "The zone's boundary is listed only where a wave doubles the cell. The softest mode there has 43% of its kinetic energy on Ag, 38% on Ru and 19% on O.", "The forces are those of its calculated antiferromagnetic order at 0 K.", "The remaining notes are on the crystal's structure and ground state.", "The crystal lies 40 meV per atom above another structure of this formula, one built by analogy with a form of Ag₂Ir₂O₇, in space group Fd-3m.", "Without a U, the gap in r²SCAN of a compound with moments on an open d shell can be several times too narrow.", "The ground state leaves out spin–orbit coupling, which is strong on Ru, and can change or remove the moments, and with them the order and any gap."]}, "run_times": {"this_property": ["r²SCAN single point, 90 runs (spin-polarised): from 29 s (22 atoms, 180 k-points) to 2.7 min (44 atoms, 90 k-points) on 16 vCPUs (AMD EPYC), summing to 2.2 h.", "PBEsol+U single point, 10 runs (22 atoms, spin-polarised): from 7 s (18 k-points, light settings) to 21 s (30 k-points) on 4 vCPUs (AMD EPYC), summing to 2.0 min.", "PBEsol+U single point, 2 runs (22 atoms, spin-polarised): 16 s (144 k-points) and 25 s (288 k-points) on 16 vCPUs (AMD EPYC).", "PBEsol+U search for the lowest filling of the orbitals, 2 runs (22 atoms, 12 k-points, spin-polarised, light settings): 11 to 17 s each on 4 vCPUs (AMD EPYC).", "PBEsol+U relaxation (22 atoms, 60 k-points, spin-polarised, 8 steps): 24 s on 16 vCPUs (AMD EPYC).", "PBEsol+U single point with band energies, 3 runs (22 atoms, 288 k-points, spin-polarised): from 21 s (bands at 11 k-points) to 46 s (bands at 222 k-points) on 16 vCPUs (AMD EPYC), summing to 99 s.", "phonopy, phonon spectrum and thermal properties from given force constants (11 atoms): 2 s on 4 vCPUs (AMD EPYC).", "phonopy, phonon density of states from given force constants (11 atoms): 2 s on 4 vCPUs (AMD EPYC).", "phonopy, phonon dispersion from given force constants (11 atoms): 2 s on 4 vCPUs (AMD EPYC).", "Together these used 36 vCPU-hours."]}}